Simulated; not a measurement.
{"formula": "Rh5Ge7", "space_group": "I4mm", "property": "orbital make-up of the electronic states", "method": {"name": "r²SCAN, with Löwdin's projections of the states", "program": "our DFT code", "known_error": "In our tests on 61 crystals, our DFT code and VASP agreed within 0.05 eV on a centre and 1 point on a share nine times in ten, but another choice of orbitals often changes a share by 10 to 60% of itself, and typically moves a centre by 0.1 eV, or by 0.3 for an early metal's d and 0.7 for a metal's p."}, "notes": ["Our DFT code projects the states on free atoms' orbitals, made orthogonal by Löwdin's method, and our own script averages over energy, so counts and shares are approximate.", "A shell's centre is the mean energy of the middle 80% of its filled states, over all its element's atoms, and its marks are the means around their 10% and 90% points. Its count includes its share of the bonds, so a formally empty shell has one too.", "Energies are from the Fermi level, and states are counted down to −12 eV, or −17 for Ge 4s and Ge 4p. A shell may have gaps between its marks, so its centre is a mean and needn't be a level. Weight in a distant band can pull a mark far out, and the centre too.", "Densities of states are of both spins, and are converged to about 5%, except beside narrow peaks and in dips. Those at the Fermi level are averaged over about 0.1 eV, so beside a steep edge they take in its tail.", "The rest of the states lies in shells that aren't named, such as most elements' outer s, or in no orbital, as between the atoms. Most metals' empty p shells aren't projected on, so their neighbours' counts and shares take in part of that weight."], "values": {"filled_shells": {"Rh 4d": {"electrons_per_atom": 8.4, "centre_eV": -3.01, "lower_mark_eV": -5.6, "upper_mark_eV": -1.1}, "Ge 4s": {"electrons_per_atom": 1.4, "centre_eV": -8.77, "lower_mark_eV": -11.1, "upper_mark_eV": -3.2}, "Ge 4p": {"electrons_per_atom": 2.5, "centre_eV": -3.76, "lower_mark_eV": -7.9, "upper_mark_eV": -0.8}}, "states_at_the_fermi_level_per_eV_per_atom": 0.44, "mean_states_per_eV_per_atom_in_ranges_from_the_fermi_level": {"−1.5 to 0 eV": 0.59, "−0.3 to 0 eV": 0.6, "0 to 0.3 eV": 0.25, "0 to 1.5 eV": 0.31}, "shares_at_the_fermi_level_percent": {"Rh 4d": 43, "Ge 4p": 40, "Ge 4s": 11, "the rest": 5}, "states_at_the_fermi_level_per_eV_per_atom_of_its_element": {"Rh 4d": 0.46, "Ge 4s": 0.084, "Ge 4p": 0.3}}, "structure": {"cell": {"a": 8.003, "c": 6.069}, "sites": [["Rh", "2a", 0, 0, 0], ["Rh", "8d", 0.2488, 0, 0.3432], ["Ge", "2a", 0, 0, 0.6098], ["Ge", "4b", 0, 0.5, 0.0949], ["Ge", "8c", 0.2145, 0.2145, 0.0146]], "relaxed_in": "r²SCAN", "starting_structure": "a calculated one from the Alexandria database"}, "ground_state": {"method": "r²SCAN", "program": "our DFT code", "energy_above_hull_meV_per_atom": 69, "magnetic_order": "none"}, "notes_on_the_results": {"notes": ["Within 1.5 eV of the Fermi level the density of states, per eV and atom and averaged over about 0.1 eV, is highest (0.82) at the lower end of that range. Within 1.5 eV of the Fermi level it is lowest (0.19) at +0.25 eV."]}, "run_times": {"this_property": ["Our DFT code, r²SCAN single point with density of states (12 atoms, 8×8×8 k-mesh, 14×14×14 k-mesh for the density of states): 60 s on 16 vCPUs (AMD EPYC)."]}}